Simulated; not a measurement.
{"step": "SiICH3* → CH3* + SiI*", "face": "Cu(111)", "about": "Part of a network of reactions for the thermal atomic layer deposition of Cu on itself. The slab was cut from the crystal at rev-vdW-DF2's lattice (a = 3.608 Å), and is 6.2 Å thick, with its lowest 50% of atoms held. In rev-vdW-DF2's tests of this slab with Cl, CO and an adatom, a finer k-mesh than the energies' moved an energy of adsorption by up to 0.02 eV (1.4%), a wider cell (where the site was the same) by 0.03 eV (2.2%), and more held layers by 0.04 eV (3.0%), where the percentages are of those energies' mean size.", "method": "Plane-wave PAW DFT in our DFT code. rev-vdW-DF2 made the structures and vibrations, from starts that learned potentials proposed, and r²SCAN+rVV10, optB88-vdW and RPBE are single points on those structures. optB88-vdW is close kin to rev-vdW-DF2, so their agreement shows little, and RPBE has no dispersion, so it binds large fragments too weakly. A star marks what is adsorbed. Each fragment is alone in its cell on a clean face, where a film that grows is crowded and rough. Energies are electronic, with no zero-point energy unless they say so. The slab is Cu64, with its lowest 32 atoms held, in a cell of 0.90 nm² by 22.5 Å, with a dipole correction. Its k-mesh is 2×2 shifted for structures and 4×4 shifted for energies, which are extrapolated from a Gaussian smearing of 0.2 eV. Each energy had a search for lower electronic states. rev-vdW-DF2's also tested for a magnet, and the other methods have spin only where it found one. Wavenumbers are with the slab held still, so by the reduced mass the stretch of a bond to one of its atoms is too low, by up to about half where that atom is much the lighter. Reactants and products are each at their lowest found, and apart, from runs that aren't among those timed here. Atoms count as bonded within 1.22 times the sum of their covalent radii plus 0.1 Å, and hollows of different stacking aren't told apart.", "search": "The learned potential PET-MAD began 36 scans and 80 guesses with the bonds half made, and refined the lowest. Another learned potential climbed from 32 copies of the lowest tops. DFT tried 1 of the lowest paths, and a lower one may exist. Moves between sites and conformers are taken to be faster than the step. One calculator jumped between all these structures, which is the likely cause of any warning on its trajectory's energy.", "known_errors": ["Against 15 barriers of small molecules on Ru, Rh, Ir and NiAl, derived from measurements (three are those of functionals that match molecular beams, one of them RPBE), the mean absolute error was 0.41 eV (46% of the mean size) in rev-vdW-DF2, 0.50 (55%) in r²SCAN+rVV10, 0.35 (39%) in optB88-vdW and 0.16 (18%) in RPBE. On average rev-vdW-DF2 put the 7 from the gas 0.56 eV (77%) too low, the 5 splittings on the surface 0.29 eV (31%) too low and the 3 recombinations 0.28 eV (22%) too high. In rev-vdW-DF2, 29 differences between them of over 0.2 eV (0.87 on average) were 58% off, and 86% had the right sign. So rev-vdW-DF2 missed our pass mark (0.2 eV and 25%, with differences under 50% off and 85% right in sign). RPBE met it. Trends between faces are barely tested. No measured case had a halogen, a precursor or a large ligand, or was on Mo or a silicide.", "A random 162 steps were searched again on PET-MAD alone, about three times as hard and from another seed. In rev-vdW-DF2 its top was over 0.1 eV lower (about 14% of a typical barrier) in 24, and that much higher in 11. Only 10 of the lower ones were converged saddles that lead to the products, and those were at most 0.5 eV lower.", "As a test of the program alone, VASP made r²SCAN+rVV10 single points on the same structures for 1099 steps of smaller fragments without spin. Its barriers differed from our DFT code's by a mean 0.004 eV (0.6% of their mean size), and by at most 0.03."], "outcome": "On the lowest proposed path DFT couldn't converge this step's saddle, so the barrier is only an estimate, which may be too high or too low. The top is no stationary point: DFT relaxed it with its reacting coordinates held where PET-MAD's path was highest, and with springs on any other bond within the adsorbate that was about to part. ", "reaction_energy_eV": {"rev-vdW-DF2": -1.01, "r²SCAN+rVV10": -1.43, "optB88-vdW": -0.84, "RPBE": -0.93, "range": "0.59 eV, 56% of their mean size (0.59 eV without RPBE)", "signs": "agree"}, "in_rev-vdW-DF2": {"apart": {"SiICH3*": "I to 1 Cu", "CH3*": "C to 3 Cu", "SiI*": "Si to 3 Cu"}, "at_the_top": {"bonds_to_the_slab_Å": {"C1–Cu(s)": [2.19], "Si5–Cu(s)": [2.28, 2.4, 2.49], "I6–Cu(s)": [2.73, 2.77, 2.81]}, "own_bonds_Å": {"C1–H2": 1.1, "C1–H3": 1.1, "C1–H4": 1.11, "Si5–I6": 3.0}, "bader_charge_e": -0.07, "bader_charges_e": {"C1": -0.34, "H2": 0.03, "H3": 0.02, "H4": 0.02, "Si5": 0.46, "I6": -0.25}, "work_function_eV": {"clean": 5.02, "with_it": 4.63}, "d_band_centre_of_the_bonded_atoms_when_clean_eV": -2.44, "largest_move_of_a_slab_atom_Å": 0.33, "wavenumbers_cm-1": "214i 31 38 88 106 123 126 172 254 285 509 662 1094 1353 1367 2843 2978 3049", "structure_Å": "C1 0.00 0.00 2.42; H2 0.91 -0.08 3.03; H3 -0.85 0.35 3.02; H4 -0.25 -1.01 2.04; Si5 0.52 2.36 1.90; I6 -2.23 3.47 2.34; Cu(s) 0.24 0.57 0.32; Cu(s) 1.59 2.86 -0.05; Cu(s) -1.00 2.83 -0.01; Cu(s) -3.60 2.81 0.02; Cu(s) -2.29 5.06 0.03"}}, "notes": ["Past the top further bonds part, to give CH3* + I* + Si*, so the path doesn't end at the equation's products, and any backward rate follows only from detailed balance.", "In rev-vdW-DF2, r²SCAN+rVV10, optB88-vdW, RPBE the top lies below the reactants or the products, so the barrier is at least the rise to the higher of those."], "run_times": ["a search for a fragment's poses with the learned potential PET-MAD (70 atoms): 602 s on 16 vCPUs (AMD EPYC).", "a search for a step's saddles with the learned potential PET-MAD (70 atoms): 2,887 s on 16 vCPUs (Intel Xeon).", "rev-vdW-DF2 search for a saddle and its ends in our DFT code, with the learned potential PET-MAD choosing the steps (70 atoms): 7,389 s on 16 vCPUs (Intel Xeon).", "rev-vdW-DF2 relaxation of a slab in our DFT code (64 atoms): 33 s on 16 vCPUs (AMD EPYC).", "rev-vdW-DF2 single point on a slab in our DFT code, with a search for lower electronic states, 3 runs (64 to 70 atoms): 61 to 429 s each on 16 vCPUs (AMD EPYC, Intel Xeon).", "r²SCAN+rVV10 single point on a slab in our DFT code, with a search for lower electronic states, 2 runs (64 to 70 atoms): 156 to 655 s each on 16 vCPUs (AMD EPYC, Intel Xeon).", "optB88-vdW single point on a slab in our DFT code, with a search for lower electronic states, 2 runs (64 to 70 atoms): 50 to 51 s each on 16 vCPUs (AMD EPYC).", "RPBE single point on a slab in our DFT code, with a search for lower electronic states, 2 runs (64 to 70 atoms): 42 to 70 s each on 16 vCPUs (AMD EPYC).", "searches for saddles and their ends with a learned potential, and not DFT (70 atoms): 19 s on one shared H100.", "rev-vdW-DF2 force constants of an adsorbate by finite differences in our DFT code (70 atoms): 696 s on 16 vCPUs (AMD EPYC)."]}